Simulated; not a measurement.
{"formula": "Sc4Co2Ag", "space_group": "R-3m", "property": "magnetic moments under pressure", "method": {"name": "r²SCAN, from cells of slightly less and more volume with the shape and atoms relaxed, at 0 K", "program": "dft", "known_error": "In our tests of r²SCAN on three strongly magnetic metals, the net moment's fall with pressure was within 12% of the measured one in two of them, but three times too small in YFe₂, and in 29 crystals whose d ln m/d ln V was 1 or more, another meta-GGA found no magnetic order in half, and typically differed by a factor of two in the rest."}, "notes": ["The remaining notes are on the crystal's structure and ground state.", "r²SCAN puts the magnetic metals Cr, Fe and Co too low in energy beside many of their compounds, so one that has been made can seem unstable, most of all where that element is among its competing phases.", "r²SCAN can give a metal moments that are too large, or that the real one lacks, and can choose the wrong order."], "caution": "The crystal's structure or ground state is in some doubt; see the notes after the results.", "values": {"log_moment_slope_with_log_volume": 4.2, "hydrostatic_bulk_modulus_GPa": 76.6}, "structure": {"cell": {"a": 4.543, "c": 21.599}, "sites": [["Sc", "6c", 0, 0, 0.1322], ["Sc", "6c", 0, 0, 0.3846], ["Co", "6c", 0, 0, 0.2538], ["Ag", "3a", 0, 0, 0]], "relaxed_in": "r²SCAN", "starting_structure": "a guess, made by putting other elements into a known structure and scaling its cell"}, "ground_state": {"method": "r²SCAN", "program": "dft", "energy_above_hull_meV_per_atom": 148, "magnetic_order": "antiferromagnetic"}, "notes_on_the_results": {"notes": ["With 2% less and more volume (steps of 0.02 in ln V), and the shape and atoms relaxed, in the same magnetic order, the pressure changes by +1.59 and −1.47 GPa, which is a bulk modulus of 76.6 GPa. Each 1% of volume changes a by 0.32% and c by 0.36%.", "The integral of the spin density's size, which is 0.51 μB per atom, changes by −8.81% when squeezed and by +7.98% when stretched, so d ln m/d ln V is 4.20.", "The remaining notes are on the crystal's structure and ground state.", "In its magnetic order, a distortion strains the crystal by up to 0.3% and shifts atoms by up to 0.01 Å, which is averaged out in the structure that is given."]}, "run_times": {"this_property": ["r²SCAN relaxation in a fixed cell, 7 runs (14 atoms, 432 k-points, spin-polarised): from 71 s (2 steps) to 2.6 min (3 steps) on 16 vCPUs (Intel Xeon), summing to 13 min."]}}